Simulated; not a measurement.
{"formula": "Na2TlRhCl6", "space_group": "R3", "property": "effective masses", "method": {"name": "r²SCAN+rVV10 without spin–orbit coupling or phonons, as the bare bands' conductivity masses, averaged over each edge's carriers at 300 K", "program": "The DFT code and BoltzTraP2 26.3.1", "known_error": "We have no test on the edges of a gap that may lie between d levels, whose masses depend strongly on the functional."}, "notes": ["A carrier's mass is the harmonic mean over directions.", "The distance to the next band is the least at one k-point, among the states within 0.1 eV of the edge.", "Spin–orbit coupling on its heavy atoms can change the masses markedly.", "Coordinates of k are in the reciprocal axes of the conventional cell.", "The remaining notes are on the crystal's structure and ground state.", "In our tests on compounds of Rh, Ir, Pd, Pt or Au with oxygen or a halogen, the gap in r²SCAN+rVV10 was typically 30 to 50% narrower than HSE06's, which may itself be too wide."], "values": {"electron_mass_mₑ": 1.5, "electron_masses_by_direction_mₑ": {"in the ab plane": 1.4, "along c": 1.8}, "electron_density_of_states_mass_mₑ": 3.4, "effective_density_of_conduction_states_at_300_K_per_cm3": 1.5e+20, "conduction_bottom_at": "zone-boundary point k = (0.5, 0, 0.5)", "distance_to_the_next_conduction_band_eV": 0.14, "hole_mass_mₑ": 2.8, "hole_masses_by_direction_mₑ": {"in the ab plane": 2.9, "along c": 2.6}, "hole_density_of_states_mass_mₑ": 5.2, "effective_density_of_valence_states_at_300_K_per_cm3": 3e+20, "valence_top_at": "zone-boundary point k = (0, 0.5, 1)", "distance_to_the_next_valence_band_eV": 0.16}, "structure": {"cell": {"a": 6.811, "c": 18.701}, "sites": [["Na", "3a", 0, 0, 0], ["Na", "3a", 0, 0, 0.4761], ["Tl", "3a", 0, 0, 0.1874], ["Rh", "3a", 0, 0, 0.6675], ["Cl", "9b", -0.0078, 0.2824, 0.7392], ["Cl", "9b", 0.0354, 0.7438, 0.5919]], "relaxed_in": "r²SCAN+rVV10", "starting_structure": "a calculated one from the Alexandria database"}, "ground_state": {"method": "r²SCAN+rVV10", "program": "dft", "energy_above_hull_meV_per_atom": 67, "magnetic_order": "none"}, "run_times": {"this_property": ["r²SCAN+rVV10 single point with band energies (10 atoms, 50 k-points, bands at 40 k-points): 7 s on 4 vCPUs (AMD EPYC).", "r²SCAN+rVV10 single point with band energies, 4 runs (10 atoms, 50 k-points): from 16 s (bands at 240 k-points) to 26 s (bands at 320 k-points) on 16 vCPUs (Intel Xeon), summing to 84 s.", "BoltzTraP2, band interpolation and Boltzmann transport (10 atoms, 5 bands, 533 irreducible k-points): 6 s on 4 vCPUs (Intel Xeon).", "Together these used 23 vCPU-minutes."]}}